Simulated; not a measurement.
{"molecule": "InMe(OMe)", "what": "The cross section and rate for the ionisation of methoxo(methyl)indium by electrons, with its polarisability, in the gas", "formula": "C2H6InO", "ligands": {"Me": "methyl", "OMe": "methoxo"}, "about": "Each species is calculated as one molecule in vacuum, in its lowest form found. Molecules are chosen to fill series, and some have never been made.", "series": ["The ions of MMe(OMe), in the gas", "The ions of In(OMe)X, in the gas", "The ions of InMeX, in the gas", "The ions of InMeₙ(OMe), in the gas", "The ions of InMe₂₋ₙ(OMe)ₙ, in the gas", "The ions of InMe(OMe)ₙ, in the gas"], "method": {"structure": "The lowest form found of the neutral, a doublet, from starts that the learned potential OrbMol-v2 proposed. It was relaxed in ωB97X-D3(BJ), in PySCF.", "cross_section": "The binary-encounter-Bethe (BEB) model of Kim and Rudd (Phys. Rev. A 50, 3954), a formula with no fitted constant, on the binding and kinetic energies of Hartree–Fock orbitals from PySCF 2.15.1. Those are in def2-TZVP. The level with the largest share (99%) of the orbital that ωB97X-D3(BJ)'s ion lacks is moved to ωB97M-V's vertical ionisation energy, as is any that lies above that, and the others keep Hartree–Fock's energies, which are often too deep. The rates depend strongly on those levels, so they're rougher than the peak. It's the total over all the ions that a collision gives, but leaves out excitation followed by autoionisation. Orbitals of like energies are listed together. Atoms beyond Ne have that basis uncontracted, and SBKJC core potentials, after Huo and Kim (Chem. Phys. Lett. 319, 576). Ionisation from those cores is left out.", "on_G₀W₀'s_levels": "The same sum, on ωB97X-D3(BJ)'s orbitals in that basis, with their binding energies from PySCF's G₀W₀ (density-fitted, by analytic continuation), and with no level moved. Each estimates a band of the photoelectron spectrum, without spin–orbit coupling, though beyond about 20 eV a real band often breaks up into satellites. Levels that DFT puts deeper than 40 eV only keep DFT's energies, and are marked so. A level's make-up is Löwdin's, in the free atoms' orbitals. Each spin has levels of its own, which only roughly stand for the ion's multiplets.", "dipole_and_polarisability": "ωB97M-V without its VV10 term, in PySCF, with all electrons in x2c-TZVPPall and diffuse functions. The polarisability is the electronic part alone, from the dipole in small static fields."}, "checks_against_measurements": ["On 13 measured peak cross sections of main-group molecules (etchants, CO2 and halides of Si, Ga, Ge and Sn), BEB on Hartree–Fock's levels is off by a mean of 1.54 Å² (20.6%), and it misses the limits that were set beforehand (20% in values, 50% in their differences, and 85% of those with the right sign). Its mean signed error is -9.8%, and its largest is 3.71 Å². Its differences between related molecules are 38% off, and 10 of the 11 that are clearly not zero have the right sign. On those 13, BEB on G₀W₀'s levels is off by 22.7%, and misses the limits too. On 7 more (alcohols, oxides of nitrogen and C2H2), which are too few to judge, the two are off by 12.5% and 20.6%, or 16.1% and 19.5% with a rough value for SiMe4.", "The rates, and the cross sections away from the peak, aren't checked.", "On 240 measured photoelectron bands up to 20 eV, of 50 small closed-shell molecules with no metal (matched in order), G₀W₀ is off by a mean of 0.24 eV (1.6%) and at most 1.0 eV, which passes the limit of 3% that was set beforehand. On 58 measured first bands of closed shells, many with heavy atoms, G₀W₀ is off by a mean of 0.15 eV (1.3%) and at most 0.5 eV, which passes the limit of 3% that was set beforehand. Radicals' aren't checked.", "On 16 measured polarisabilities (of hydrides, halides, three metallocenes and OsO4), ωB97M-V is off by a mean of 0.31 Å³ (3.6%), which passes the limit of 6% that was set beforehand, as do its trends. It had no case like this one, so this counts as unchecked."], "vertical_ionisation_energy_eV": {"ωB97M-V": 7.56, "PBE0-D3(BJ)": 7.51, "r²SCAN-D4": 7.51, "B2GP-PLYP-D3(BJ)": 7.47, "CCSD(T)": 7.47}, "Hartree–Fock_orbitals_[binding_eV,kinetic_eV,electrons]": [[8.1, 25.1, 1, "moved to the ionisation energy"], [10.1, 37.9, 1], [10.9, 52.6, 2], [11.3, 47.1, 1], [11.5, 42.0, 1], [12.6, 34.1, 1], [15.0, 31.6, 2], [15.1, 26.0, 2], [15.4, 39.5, 2], [15.9, 32.6, 2], [16.2, 35.9, 1], [16.5, 37.4, 1], [23.7, 46.7, 2], [24.6, 38.1, 1], [25.2, 42.8, 1], [27.7, 120.4, 9], [28.1, 111.6, 1], [34.7, 69.8, 2], [97.1, 89.6, 6], [144.4, 59.7, 2], [305.6, 436.0, 4], [557.7, 794.5, 2]], "BEB_cross_section_Å²": {"8 eV": 0.0649, "10 eV": 0.371, "12 eV": 0.886, "15 eV": 1.94, "20 eV": 4.31, "30 eV": 7.66, "50 eV": 10.7, "70 eV": 11.5, "100 eV": 11.4, "200 eV": 9.36, "500 eV": 5.71, "1000 eV": 3.53}, "its_peak": {"eV": 79, "Å²": 11.6}, "BEB_rate_coefficient_for_Maxwellian_electrons_m³_per_s": {"kT = 2 eV": {"value": 5.1e-16, "with_the_methods'_highest_and_lowest_ionisation_energies": [5.1e-16, 5.4e-16]}, "kT = 3 eV": {"value": 3.1e-15, "with_the_methods'_highest_and_lowest_ionisation_energies": [3.1e-15, 3.2e-15]}, "kT = 5 eV": {"value": 1.7e-14, "with_the_methods'_highest_and_lowest_ionisation_energies": [1.7e-14, 1.7e-14]}, "kT = 10 eV": {"value": 8.1e-14, "with_the_methods'_highest_and_lowest_ionisation_energies": [8.1e-14, 8.1e-14]}}, "on_G₀W₀'s_levels": {"G₀W₀_levels_[binding_eV,kinetic_eV,electrons,make-up]": [[7.7, 30.1, 1, "32% In 5s, 26% In 5p"], [9.5, 49.0, 1, "55% O 2p, 23% C 2p"], [9.6, 54.8, 2, "74% O 2p"], [10.1, 49.9, 1, "53% O 2p, 23% C 2p"], [11.0, 36.3, 1, "38% C 2p, 27% In 5s"], [11.8, 36.6, 1, "42% C 2p, 25% In 5s"], [14.1, 31.3, 2, "52% C 2p, 32% H 1s"], [14.2, 26.6, 2, "58% C 2p, 38% H 1s"], [14.3, 36.8, 2, "44% C 2p, 26% O 2p"], [14.7, 31.5, 2, "52% C 2p, 26% H 1s"], [15.0, 38.1, 1, "35% C 2p, 33% O 2p"], [15.2, 38.4, 1, "35% O 2p, 33% C 2p"], [21.1, 50.9, 2, "32% C 2s, 32% H 1s"], [21.9, 45.8, 2, "44% C 2s, 35% H 1s"], [24.2, 117.7, 9, "96% In 4d"], [24.5, 105.2, 1, "84% In 4d"], [29.3, 70.0, 2, "64% O 2s"], [84.8, 89.8, 6, "100% In 4p", "DFT's"], [127.9, 60.5, 2, "99% In 4s", "DFT's"], [279.7, 435.6, 4, "99% C 1s", "DFT's"], [521.7, 793.9, 2, "100% O 1s", "DFT's"]], "BEB_cross_section_Å²": {"8 eV": 0.0443, "10 eV": 0.382, "12 eV": 1.1, "15 eV": 2.4, "20 eV": 5.14, "30 eV": 8.96, "50 eV": 12.3, "70 eV": 13.1, "100 eV": 12.8, "200 eV": 10.5, "500 eV": 6.37, "1000 eV": 3.93}, "its_peak": {"eV": 76, "Å²": 13.1}, "BEB_rate_coefficient_for_Maxwellian_electrons_m³_per_s": {"kT = 2 eV": 5.8e-16, "kT = 3 eV": 3.7e-15, "kT = 5 eV": 2e-14, "kT = 10 eV": 9.4e-14}, "agreement": "Its first level, at 7.65 eV, is 1% above ωB97M-V's vertical ionisation energy. Its peak is 13% above that on Hartree–Fock's levels, and its rate at kT = 3 eV is 18% above theirs."}, "in_ωB97M-V": {"dipole_moment_D": 1.76, "mean_polarisability_Å³": 11.8}, "atoms_in_ωB97X-D3(BJ)_Å": "In 0.000 0.000 0.000; C -1.138 1.070 -1.532; H -2.143 1.277 -1.163; H -0.636 2.007 -1.774; H -1.176 0.417 -2.405; C 1.313 -2.785 -0.018; O 0.575 -1.793 -0.683; H 0.715 -3.698 0.095; H 1.643 -2.480 0.986; H 2.210 -3.042 -0.595", "run_times": ["ωB97X-D3(BJ) relaxations of a neutral species, with its vibrations, and its single points in four functionals and with spin–orbit coupling, and its ions at that structure, its Hartree–Fock orbitals and its dipole in small fields, in PySCF (10 atoms): 757 s on 4 vCPUs (AMD EPYC).", "ωB97X-D3(BJ) single points of a neutral and its cation, with the neutral's Hartree–Fock orbitals and G0W0 levels, in PySCF (10 atoms): 53 s on 4 vCPUs (Intel Xeon)."]}